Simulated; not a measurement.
{"what": "Modifying a surface, as before an etch: H replaced by Br, on 4H-SiC(0001), with one H on each top Si atom", "coverage": "12 exchanges in the cell, which is 12.2 per nm², or 1 for each (1×1) cell of the unreconstructed face", "series": "The coverage changes, through 1, 3, 6, 9 and 12 in the cell.", "method": "Plane-wave PAW DFT in our DFT code, with a smooth cutoff centred on 570 eV, a Γ-centred 3×3 mesh, a dipole correction, and Gaussian smearing of 0.02 eV, extrapolated to zero. Slabs and gases were relaxed in r²SCAN+rVV10. RPBE, rev-vdW-DF2 and HSE06 are single points on the r²SCAN+rVV10 structures and lattice, and of those only rev-vdW-DF2 has dispersion. The cell keeps the untreated lattice, so a modified layer can be strained. Energies have no zero-point, thermal or spin–orbit terms, and none is a barrier. Each slab's energy had a search for lower electronic states, spin-polarised ones included (a lighter one in HSE06). Each gas is the lowest of a few shapes, in each functional's own lowest spin, which needn't be the measured ground state.", "starting_surface": "C₄₈H₂₄Si₄₈, over 98.3 Å². The slab was cut from the bulk crystal, with 4 bilayers and an H-capped back. The lowest bilayer and its H are held. It ends on a hexagonally stacked bilayer, which is one of this polytype's two sorts of terrace.", "search": "Basin hopping with short anneals, on the learned potentials PET-MAD-XS and PET-MAD-S (1.6), which have no spin, tried 34,320 structures, with the added atoms on the surface, in its bonds and beneath it. From the lowest, 200 more were tried on another learned potential. The lowest structures with other added elements were also tried here, first on a learned potential. The surface's own atoms could move, but none was added or lost beyond the exchange, which fixes only the net composition. A structure didn't count if a molecule had come off (but for a hydride that hydrogen bonds hold), if two like added atoms had bonded, if one lay among the held atoms, or if it stood over 6 Å above the starting top. DFT calculated 8 of them and relaxed 2, with PET-MAD-S choosing the optimiser's steps. The lowest in this cell needn't be the real surface's form, nor one that it can reach.", "known_errors": "This kind's check against measurements passed for structures, and missed for energies and levels. In r²SCAN+rVV10, 25 bond lengths of adatoms on metals, Si and Ge were off by a mean 1.3% (0.03 Å), and the commonest site was right in all 30 layers, though for I on Ni(100) the lowest structure was a rebuilt one, and not the measured overlayer. It overbound H, O, Cl and I on metals by a mean 12% of the bond to the free atom (0.41 eV in 14 cases, against a mark of 8%), and by 28% in the four with a halogen. On those 14, rev-vdW-DF2 erred by 12% and RPBE by 5%. They take the lowest calculated coverage, which can be below the measured one. In r²SCAN+rVV10, eight changes of a work function, ionisation energy or electron affinity were off by a mean 38% (0.51 eV, against a mark of 25%), and 11 of 12 measured signs were right. The largest error was 87% (2.6 eV), for O on diamond, where the search found a rebuilt layer that the real surface needn't have. No binding energy was checked on a semiconductor. Against nine measured enthalpies of reactions among main-group gases, the bare electronic energies were off by a mean 2% (0.16 eV) in r²SCAN+rVV10, 8% in RPBE, 5% in rev-vdW-DF2 and 2% in HSE06. Against four of tungsten's fluorides, which also lack spin–orbit coupling, r²SCAN+rVV10 overbound by a mean 7% (0.9 eV). Removal energies haven't been checked against measurements, and aren't etch rates. They can jump by several eV between coverages, with how well the hole heals. Of about 1,600 whose remaining atoms another calculation also reached, a fifth were over 10% lower with the rest in its lowest known form. RPBE's removal energies can be far below the others'. In one test each on Si, TiN and HfO₂, relaxing the slabs in RPBE at its own volume raised them by 1, 5 and 19% (up to 0.65 eV), which closed under a fifth of that difference. A second search, twice as hard and from another seed, ended over 0.05 eV a cell above or below the first in 3 of 78 plain overlayers, and in 33 of 76 rebuilt layers. Those 33 differed by a median 3% of the mean reaction energy (0.04 eV), and four by over 10%. On the same structures and one k-point, VASP differed from our DFT code by a mean 0.7% in both 173 reaction energies (0.01 eV) and 100 removal energies (0.03 eV). Lower structures can still have been missed. A rebuilt layer's shift of levels depends on the structure that its search ended in, which all the methods share. In 76 such layers a second search moved it by a mean 22% (0.24 eV) in r²SCAN+rVV10, and by up to 2 eV, with a change of sign. It moved 78 plain overlayers' shifts by a mean 4%, and seven of those by 0.05 to 0.5 eV.", "lowest_structure_in_r²SCAN+rVV10": "Back bonds broken in the cell, besides those of the atoms that were exchanged: 12. Added atoms that lie beneath a neighbour: 0. Atoms other than H, N, O, S and halogens that lie over 1.2 Å from the starting places that they best match: 12 Si (up to 1.8 Å). With so many moved, another matching of the atoms could give far fewer broken and new bonds. New bonds among the surface's own atoms: 12 C–Si. Its top plane has slid as a whole into another stacking, which counts as broken and new bonds. A structure with no broken back bond, and no added atom beneath a neighbour, is within 0.01 eV for each added atom, which is too near to rank.", "reaction_energies_eV (negative is downhill)": [{"reaction": "H(surface) + HBr(g) → Br(surface) + H₂(g)", "mean_from_the_starting_surface": {"r²SCAN+rVV10": 0.12, "RPBE": 0.68, "rev-vdW-DF2": 0.14, "HSE06": 0.41}, "methods_on_its_sign": "they agree", "mean_from_9_to_12_in_the_cell": {"r²SCAN+rVV10": 1.47, "RPBE": 2.17, "rev-vdW-DF2": 1.47, "HSE06": 1.75}}, {"reaction": "H(surface) + 1/2 Br₂(g) → Br(surface) + 1/2 H₂(g)", "mean_from_the_starting_surface": {"r²SCAN+rVV10": -0.41, "RPBE": 0.2, "rev-vdW-DF2": -0.31, "HSE06": -0.13}, "methods_on_its_sign": "they disagree, though the two with dispersion agree"}], "taking_off_an_atom": {"about": "The energy to take one atom of the surface into the gas, alone or with ligands from within 5 Å. PET-MAD-S ranked up to 12 unlike atoms that have enough within that reach, mostly with only their own and the nearest others, and DFT relaxed what the easiest of those left behind. That had no further search, so each value is an upper bound on its reaction's energy in this cell. A lone atom was taken from a modified site. Bonds and moves are net changes, since a like atom can drop into the hole. Only these products were tried.", "from_this_surface": [{"leaves_as": "SiBr(g)", "its_unpaired_electrons_in_r²SCAN+rVV10": 1, "energy_eV": {"r²SCAN+rVV10": 6.07, "RPBE": 3.89, "rev-vdW-DF2": 5.5, "HSE06": 6.15}, "methods_on_the_sign": "they agree", "bonds_cut": {"C–Si": 3}, "its_ligands": "It had 1 of its 1 ligand already.", "atoms_tried": 1, "largest_move_of_the_rest_Å": 0.13, "doubts": ["Some of these results are doubtful; see the notes after them."], "notes_on_the_results": {"doubts": ["It has little or no gap in r²SCAN+rVV10, and the mesh was chosen for a slab with one.", "In HSE06 the program warned of: small band overlap."]}}, {"leaves_as": "SiBr₄(g)", "its_unpaired_electrons_in_r²SCAN+rVV10": 0, "energy_eV": {"r²SCAN+rVV10": -0.02, "RPBE": -4.24, "rev-vdW-DF2": -0.54, "HSE06": -0.91}, "methods_on_the_sign": "too near zero to tell", "bonds_cut": {"Si–Br": 3, "C–Si": 3}, "net_bonds_gained_by_the_rest": {"Si–Br": 1}, "its_ligands": "It had 1 of its 4 ligands, and took 3 from other atoms.", "atoms_tried": 1, "largest_move_of_the_rest_Å": 1.56}, {"leaves_as": "CBr₄(g)", "its_unpaired_electrons_in_r²SCAN+rVV10": 0, "energy_eV": {"r²SCAN+rVV10": 5.33, "RPBE": 0.68, "rev-vdW-DF2": 4.16, "HSE06": 4.36}, "methods_on_the_sign": "they agree", "bonds_cut": {"Si–Br": 4, "C–Si": 4}, "net_bonds_gained_by_the_rest": {"Si–Si": 3}, "its_ligands": "It had none of its 4 ligands, and took 4 from other atoms.", "atoms_tried": 1, "largest_move_of_the_rest_Å": 1.37}], "from_the_starting_surface": [{"leaves_as": "SiH(g)", "its_unpaired_electrons_in_r²SCAN+rVV10": 1, "energy_eV": {"r²SCAN+rVV10": 8.94, "RPBE": 7.86, "rev-vdW-DF2": 8.6, "HSE06": 8.72}, "methods_on_the_sign": "they agree", "bonds_cut": {"C–Si": 3, "Si–H": 2}, "net_bonds_gained_by_the_rest": {"C–H": 1}, "its_ligands": "It had 1 of its 1 ligand, but by the net change it left 1 of those behind, and took 1 from other atoms.", "atoms_tried": 1, "largest_move_of_the_rest_Å": 1.93}]}, "the_modified_layer": {"about": "All in r²SCAN+rVV10, as means over each group. For the surface's own atoms, two numbers are the values before and after the modification. Bonds are judged by distance. A back bond joins two of the starting surface's atoms, other than H and terminal groups, and counts as broken once it's 25% longer or another atom has gone into it. ICOHP (more negative for a stronger covalent bond, and not a bond energy) and the bond order ICOBI come from our DFT code's own, still provisional projection, and compare only between bonds of the same elements. Bader's charges are left out where their basins are in doubt. Löwdin's depend on the projection, and show only trends.", "added_atoms": [{"atoms": "12 Br, bonded to 1 Si", "height_over_those_Å": 2.18, "Bader_charge_e": -0.7, "Löwdin_charge_e": -0.12, "Br–Si": {"length_Å": 2.175, "ICOHP_eV": -7.22, "ICOBI": 0.95}}], "lowest_and_highest_added_atom_over_the_starting_top_Å": [0.68, 0.68], "mean_distance_to_the_nearest_like_added_atom_Å": {"Br": 3.07}, "the_surface's_atoms": [{"atoms": "12 Si, bonded to 1 Br of the added atoms", "rise_Å": 0.0, "Bader_charge_e": [2.87, 2.86], "change_of_Löwdin_charge_e": 0.05, "back_bonds_an_atom": {"before": 3.0, "kept": 2.0, "broken": 1.0, "new": {"C": 1.0}}, "kept_back_bonds": {"to": "C", "length_Å": [1.879, 1.881], "ICOHP_eV": [-7.02, -7.0], "ICOBI": [0.842, 0.816]}}], "broken_back_bonds_in_the_cell": 12}, "levels_eV": {"about": "The edges are the highest filled and lowest empty levels on the mesh, from the vacuum over the top face. The whole slab's are often states of its untreated back, so the upper half's take only levels with a third or more of their weight above about the starting slab's middle, and can jump by 1 eV or more as a level crosses that share. They are a thin slab's, which may be surface states, and aren't the bulk's ionisation energy or electron affinity.", "edges": {"r²SCAN+rVV10": {"before": {"whole_slab": [-6.13, -3.29], "upper_half": [-6.39, -3.29]}, "after": {"whole_slab": [-4.15, -3.98], "upper_half": [-4.15, -3.98]}}, "HSE06": {"before": {"whole_slab": [-6.5, -3.08], "upper_half": [-6.76, -3.08]}, "after": {"whole_slab": [-4.54, -3.82], "upper_half": [-4.54, -3.82]}}}, "rise_of_the_vacuum_level_over_the_held_atoms'_potential": {"r²SCAN+rVV10": 0.25, "RPBE": -0.06, "rev-vdW-DF2": 0.03, "HSE06": 0.3}}, "other_structures": {"others_that_r²SCAN+rVV10_relaxed_to_within_0.01_to_0.2_eV_a_cell": 1, "some_with_other_sites_or_bonds (which needn't be the next lowest)": [{"r²SCAN+rVV10_energy_above_this_one_eV_a_cell": 0.07, "added_atoms": "12 Br bonded to 1 Si. Broken bonds of the surface's own: 0."}]}, "structure": {"about": "Relaxed in r²SCAN+rVV10, in Cartesian Å, and without its 84 deepest atoms.", "cell": [[10.652, 0.0, 0.0], [-5.326, 9.225, 0.0], [0.0, 0.0, 30.0]], "added": ["Br -1.78 3.08 13.44", "Br -1.78 6.15 13.44", "Br 6.21 7.69 13.44", "Br 0.89 1.54 13.44", "Br 0.89 4.61 13.44", "Br 6.21 4.61 13.44", "Br 8.88 0.00 13.44", "Br 3.55 6.15 13.44", "Br 3.55 0.00 13.44", "Br 3.55 3.08 13.44", "Br 0.89 7.69 13.44", "Br 6.21 1.54 13.44"], "others": ["Si 8.88 3.07 11.27", "Si -1.78 6.15 11.27", "Si 6.21 7.69 11.27", "Si 0.89 1.54 11.27", "Si 0.89 4.61 11.27", "Si -1.78 9.22 11.27", "Si 3.55 3.07 11.27", "Si 3.55 6.15 11.27", "Si 0.89 7.69 11.27", "Si 6.21 1.54 11.27", "Si 6.21 4.61 11.27", "Si 3.55 9.22 11.27", "C -0.89 4.61 10.65", "C -0.89 7.69 10.65", "C -3.55 9.22 10.65", "C 1.78 3.07 10.65", "C 1.78 6.15 10.65", "C 4.44 1.54 10.65", "C 4.44 4.61 10.65", "C 4.44 7.69 10.65", "C 1.78 9.22 10.65", "C 7.10 3.07 10.65", "C 7.10 6.15 10.65", "C 9.76 1.54 10.65"]}, "run_times": ["r²SCAN+rVV10 relaxation of the starting surface in our DFT code, with other functionals' single points (120 atoms): 1,669 s on 16 vCPUs (Intel Xeon).", "r²SCAN+rVV10 relaxations of a gas in our DFT code, with other functionals' single points, 7 runs (2 to 5 atoms): 29 to 682 s each on 8 vCPUs (AMD EPYC, Intel Xeon).", "r²SCAN+rVV10 relaxations with the treatment undone, in our DFT code (120 atoms): 204 s on 16 vCPUs (AMD EPYC).", "r²SCAN+rVV10 relaxations of the surfaces that products leave behind, in our DFT code, with other functionals' single points, 3 runs (118 atoms): 731 to 19,285 s each on 16 vCPUs (AMD EPYC, Intel Xeon).", "HSE06 single points in our DFT code, from r²SCAN+rVV10's states (120 atoms): 1,717 s on 32 vCPUs (Intel Xeon).", "HSE06 single points in our DFT code, from r²SCAN+rVV10's states, 2 runs (118 atoms): 40 to 129 s each on one H100.", "basin hopping on the learned potentials PET-MAD-XS and PET-MAD-S (1.6), 2 runs (120 atoms): 3,093 to 3,960 s each on 16 vCPUs (AMD EPYC).", "random changes to structures, with no calculation: 11 s on 4 vCPUs (AMD EPYC).", "relaxations with a learned potential, and not DFT, 2 runs (120 atoms): 2 to 32 s each on one shared H100.", "r²SCAN+rVV10 relaxations of a coverage's candidates in our DFT code, with other functionals' single points (120 atoms): 4,749 s on 16 vCPUs (Intel Xeon)."]}